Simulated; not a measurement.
{"formula": "LaGaO3", "space_group": "I4/mcm", "property": "refractive index and optical absorption", "method": {"name": "r²SCAN by independent particles, moved to HSE06's gap, without excitons, local fields, phonons or spin–orbit coupling", "program": "dft", "known_error": "In our tests on 54 crystals with direct gaps over 1.2 eV, it missed the refractive index measured below the gap by 3% on average, while Abbe numbers were about a quarter too high, and absorption near the edge was often only half the measured."}, "notes": ["r²SCAN misplaces the f levels of La, so the transitions from or to them are unreliable.", "The remaining notes are on the crystal's structure and ground state.", "The gap in r²SCAN is typically 20 to 30% too narrow, by our tests."], "structure": {"cell": {"a": 5.471, "c": 7.847}, "sites": [["La", "4b", 0, 0.5, 0.25], ["Ga", "4c", 0, 0, 0], ["O", "4a", 0, 0, 0.25], ["O", "8h", 0.1996, 0.6996, 0]], "relaxed_in": "r²SCAN", "starting_structure": "a calculated one from the Open Quantum Materials Database"}, "values": {"refractive_index_at_long_wavelengths": 2.08, "electronic_permittivity": 4.33, "refractive_index_at_589_nm": 2.12, "refractive_index_at_589_nm_by_polarisation": {"across c": 2.1, "along c": 2.16}, "birefringence_at_long_wavelengths": 0.05, "birefringence_at_589_nm": 0.053, "abbe_number": 40, "onset_of_direct_absorption_at_1_per_μm_eV": 5.4, "onset_above_band_gap_eV": 0.52, "onset_of_direct_absorption_at_10_per_μm_eV": 6.0, "direct_absorption_at_589_nm_per_μm": 0, "efficiency_of_an_ideal_solar_cell_0.5_μm_thick_by_direct_absorption_percent": 0.0}, "ground_state": {"method": "r²SCAN", "program": "dft", "energy_above_hull_meV_per_atom": 6, "magnetic_order": "none"}, "notes_on_the_results": {"notes": ["Every transition is moved up by 0.87 eV, which makes the least direct gap 5.05 eV, as in HSE06. The band gap in HSE06 is 4.87 eV, and without phonons nothing is absorbed between the two.", "The transition across r²SCAN's least direct gap, at Γ, is forbidden or nearly so: its Kane energy 2|p|²/m is under 0.01 eV. The first transition at that point whose mean Kane energy is 1 eV or more lies 0.28 eV higher.", "Direct absorption that is under 1 per μm, but can still matter in a thick piece, begins at the least direct gap of 5.05 eV.", "The polarisations' onsets lie close together: their spread, from where one reaches 1 per μm to where all do, is 0.07 eV.", "Up to 12 eV, the mean ε₂, smoothed, has peaks of 5.0 at 6.9 eV and 7.3 at 8.6 eV.", "The onsets share the error of HSE06's gap. In our tests on crystals other than halides to which it gave 4 to 6 eV, HSE06 missed 14 measured band gaps by 0.4 eV on average, nearly always too narrow, and 28 edges of absorption by as much, either way.", "The remaining notes are on the crystal's structure and ground state.", "The crystal lies 6 meV per atom above another structure of this formula, a measured one (COD 1526869) in space group Pnma."]}, "run_times": {"this_property": ["HSE06 single point with band energies (10 atoms, 75 k-points, bands at 4 k-points): 16 s on 16 vCPUs (AMD EPYC).", "r²SCAN single point with independent-particle optics, 2 runs (10 atoms, 5×5×5 k-mesh): 7 s (1 k-point for the optics, 41 empty bands) and 1.8 min (52 empty bands) on 4 vCPUs (AMD EPYC).", "Together these used 12 vCPU-minutes."]}}